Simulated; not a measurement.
{"property": "capture of carriers at a defect's level", "host": "wurtzite AlN", "formula": "AlN", "space_group": "P6_3mc", "defect": "B on a site of Al next to Hf on a site of Al", "symbol": "B_Al–Hf_Al", "level": "(0/-1)", "method": "Every value is calculated by DFT, and not measured, in our plane-wave PAW DFT code. Each is under its method's name: the screened hybrid HSE06; DD-r²SCAN, which is r²SCAN with a share of 1/ε∞ = 0.236 of unscreened exact exchange; the middle-range hybrid HISS; or plain r²SCAN, whose gap is too narrow. The cell has 160 sites, on r²SCAN's lattice, with one mean-value k-point and smooth cutoffs centred on 480 eV (HSE06 and HISS) and 510 eV (DD-r²SCAN and r²SCAN). Each charge's start came from a search of many sites, shapes and spins in r²SCAN and HSE06, on an earlier build. HSE06 relaxed those starts. To find two states that a downhill path joins, one charge's structure is then given the other charge and relaxed. Each method relaxed both states at those spins, and followed each along the line through the minima, with closed shells kept unpolarised. Lower electronic states were searched for at both minima's structures, and not at the other points. The points take a looser SCF tolerance than the default, which moved a test's energy by under 0.2 meV. Where the carrier leaves its orbital on the defect, the difference of the two curves is extended as a straight line. Levels have Kumagai and Oba's correction (Phys. Rev. B 89, 195205), and count from that method's own band edges. The ions beyond the cell are added, as a second vibration that a point charge displaces, to the relaxation energies, Huang–Rhys factors, light, barriers and cross-sections. Cross-sections follow Alkauskas, Yan and Van de Walle (Phys. Rev. B 90, 075202), on each method's anharmonic curves. All take HSE06's electron–phonon coupling with the bands within 26 meV of the edge, uncorrected for the cell's charge, and a point charge's Sommerfeld factor at HSE06's harmonic mean mass. That analysis is by our own code. There is no spin–orbit coupling, dispersion term, vibrational entropy or narrowing of the gap by vibrations.", "lab_check": {"result": "This kind missed most of the marks that were set before it was compared with measurements. Only its levels passed. The figures are HSE06's, mostly for Si, Ge and GaN, and no gate oxide or silicon nitride was checked.", "levels": "Passed in HSE06 and DD-r²SCAN, and missed in the other two. 55 of 57 were found, and missed by 0.13 eV on average (10% of the gap), and by up to 0.67. DD-r²SCAN's missed by 0.13, HISS's by 0.18 and r²SCAN's by 0.28. Differences within a host missed by 0.14 eV, which is 90% of their mean size, though those over 0.2 eV had the right sign in 93% of pairs. The only three in oxides (Ga₂O₃ and ZnO) were all about 0.4 eV too shallow (34 to 71% of their depth). HSE06's gaps of GaN and AlN are 8% too narrow, and the other hybrids' 5 to 16% too wide. Oxides' gaps may be further off.", "relaxation_energies": "Missed. 20 were too large by 0.17 eV on average (53% of the measured mean), as an offset and not a factor, and the other hybrids' were larger still. In GaN about 0.07 eV of that comes from how the measured ones are defined. Changes within a host were good to 28%, and those over 0.1 eV had the right sign in 96% of pairs. Ten phonon energies were 37% too low, largely as they leave out the ions beyond the cell.", "light": "Missed. All 16 energies were too low, by 0.45 eV on average (17%; DD-r²SCAN's missed by 12% and HISS's by 11%) and by up to 1.3 in ZnO, though changes over 0.2 eV within a host all had the right sign. Ten widths in GaN were within 11% on average, but their order was unreliable.", "cross_sections": "Missed badly. 30 of 44 got a value. The 16 that release under three times their relaxation energy were off by a median factor of 10, and by up to 10⁵. The other 14 were off by a median factor of about 6,000, and by up to 10¹⁰ or more, nearly all too low, as were all 7 at attractive centres.", "barriers": "Missed. The cross-sections' own had a value for only 11, which missed by 0.02 eV on average, or as much as their size. Of the 16 classical barriers on the curves, 8 were under 0.1 eV, and the rest were 0.12 to 2.3 eV. So a high barrier or a small cross-section here doesn't show that the real capture is slow."}, "known_error": "A random sample, of 69 levels of 25 defects, was repeated in HSE06 in a cell about twice as large, at one k-point. In gaps over 2 eV the levels moved by 0.3% of the gap on average, the relaxation energies by 1.5% of their mean and the barriers by 5% of theirs. In narrower gaps those were 1.3%, 7% and 27%, the last mostly in a few cases. Cross-sections typically moved under twofold, but at worst by over 10⁵ (in Ge). By the later, fuller set of those repeats, about one in nine distances between the minima, and one in seven Huang–Rhys factors, moved by 10% or more. Searching 26 crossings in all coordinates changed their barriers by about 20% of their mean, and lowered 5 by over 0.1 eV. In a small cell, VASP's HSE06 repeated 172 sums of the two relaxation energies to 0.3% of their mean in the wider gaps, and to 0.5% in the narrower. In one more it ended in another electronic state, and was 55% higher. A barrier that rests on an extended curve is rough. Searching 61 defects again, with three times the random moves, found a lower state at 7 of their 183 stable charges (4%).", "definitions": "Q is the mass-weighted distance along the straight line from the higher charge's minimum (x = 0) to the lower's (x = 1). A charge's relaxation energy is its energy at the other's structure above its own minimum. Its phonon energy is from the cell's curvature along Q about that minimum, and its Huang–Rhys factor counts the phonons in its relaxation. A barrier on the curves is the least classical energy at which the two states meet, with the carrier at its band's edge. Tunnelling or a crossing off the line can make a real activation energy far lower, and a repulsive centre's field adds to it. Marcus's is (released − λ)²/4λ, for the mean relaxation energy λ, where the two are within twofold. A capture is inverted if it releases more than the final charge's relaxation energy. Light's energies are vertical ones, between the level and that band's edge. They're given where they lie in the gap and both charges keep the carrier on the defect, and don't show that it glows. A width is at half height, for a Gaussian. It takes one vibration along the line for all those in the cell, and so is narrower than they would give wherever soft and stiff ones both take part. A cross-section is for direct capture by many phonons alone, into one final structure, and is the coefficient over √(3kT/m), with the density-of-states mass. It leaves out capture through excited or hydrogen-like states, other vibrations, Auger capture and light, so a real one can be far larger. The carrier is taken to be in its band, though many oxides trap holes by themselves. A host's atom between the sites, with an empty site beside it, has sometimes just swung aside by about 1 Å, with its bonds whole. A small v is a vacancy.", "notes_with_values_in_HSE06_unless_they_name_another_method": ["Some of these results are doubtful; see the notes after them."], "band_gap_eV": {"HSE06": 5.59, "DD-r²SCAN": 6.65, "HISS": 6.62, "r²SCAN": 4.91}, "level_above_valence_band_eV": {"HSE06": 5.26, "DD-r²SCAN": 5.92, "HISS": 5.88, "r²SCAN": 4.77}, "distance_between_the_minima_u½Å": {"HSE06": 2.56, "DD-r²SCAN": 2.97, "HISS": 3.07, "r²SCAN": 2.37}, "longest_move_of_an_atom_Å": {"HSE06": 0.23, "DD-r²SCAN": 0.24, "HISS": 0.25, "r²SCAN": 0.22}, "part_of_each_relaxation_energy_from_ions_beyond_the_cell_eV": 0.2, "states": [{"charge": 0, "net_spin_μB": 1, "structure_in_HSE06": "One B lies on a 4-fold site of Al, with 4 N at 1.57 to 1.71 Å. One Hf lies on a 4-fold site of Al, with 5 N at 2.07 to 2.82 Å. Those two atoms are 3.15 Å apart.", "relaxation_energy_eV": {"HSE06": 1.04, "DD-r²SCAN": 1.08, "HISS": 1.14, "r²SCAN": 1.0}, "phonon_energy_meV": {"HSE06": 33, "DD-r²SCAN": 33, "HISS": 33, "r²SCAN": 35}, "Huang_Rhys_factor": {"HSE06": 27.0, "DD-r²SCAN": 29.0, "HISS": 30.0, "r²SCAN": 25.0}}, {"charge": -1, "net_spin_μB": 0, "structure_in_HSE06": "One B lies on a 4-fold site of Al, with 4 N at 1.51 to 1.70 Å. One Hf lies on a 4-fold site of Al, with 5 N at 2.06 to 2.93 Å. Those two atoms are 3.19 Å apart.", "relaxation_energy_eV": {"HSE06": 0.9, "DD-r²SCAN": 0.97, "HISS": 1.03, "r²SCAN": 0.81}, "phonon_energy_meV": {"HSE06": 39, "DD-r²SCAN": 37, "HISS": 38, "r²SCAN": 39}, "Huang_Rhys_factor": {"HSE06": 20.0, "DD-r²SCAN": 22.0, "HISS": 23.0, "r²SCAN": 18.0}}], "electron_capture": {"reaction": "B_Al–Hf_Al(0) + e⁻ → B_Al–Hf_Al(-1)", "centre": "neutral", "energy_released_eV": {"HSE06": 0.33, "DD-r²SCAN": 0.73, "HISS": 0.73, "r²SCAN": 0.14}, "barrier_on_the_curves_eV": {"DD-r²SCAN": 0.03, "HISS": 0.05}, "Marcus's_barrier_eV": {"HSE06": 0.11, "DD-r²SCAN": 0.02, "HISS": 0.03, "r²SCAN": 0.16}, "absorbed_light_that_frees_the_carrier_eV": {"HSE06": 1.37, "DD-r²SCAN": 1.81, "HISS": 1.87, "r²SCAN": 1.14}, "direct_multiphonon_cross_section_at_300_K_cm²": {"HSE06": 2.4e-16, "DD-r²SCAN": 1.8e-14, "HISS": 1e-14, "r²SCAN": 1.8e-17}, "its_range_among_the_hybrids_in_decades": 1.9, "in_HSE06": {"coupling_eV_per_u½Å": 0.053, "coupling_taken_at": "B_Al–Hf_Al(-1)", "Sommerfeld_factor_at_300_K": 1.0, "coefficient_at_300_K_cm³_per_s": 5.2e-09, "cross_section_cm²": {"150 K": 5.5e-17, "450 K": 4.8e-16}, "its_activation_energy_near_300_K_eV": 0.05}}, "hole_capture": {"reaction": "B_Al–Hf_Al(-1) + h⁺ → B_Al–Hf_Al(0)", "centre": "attractive", "energy_released_eV": {"HSE06": 5.26, "DD-r²SCAN": 5.92, "HISS": 5.88, "r²SCAN": 4.77}, "barrier_on_the_curves_eV": {"HSE06": "over 2.5", "DD-r²SCAN": "over 2.5", "HISS": "over 2.5", "r²SCAN": "over 2.5"}, "Marcus's_barrier_eV": {"HSE06": "over 2.5", "DD-r²SCAN": "over 2.5", "HISS": "over 2.5", "r²SCAN": "over 2.5"}, "emitted_light_eV": {"HSE06": 4.23, "DD-r²SCAN": 4.84, "HISS": 4.75, "r²SCAN": 3.77}, "its_width_at_0_K_eV": {"HSE06": 0.55, "DD-r²SCAN": 0.54, "HISS": 0.56, "r²SCAN": 0.54}, "doubts_on_the_cross_section": "In HSE06 the capture releases over three times its relaxation energy, where one vibration gives far too little, and other routes usually take over. An attractive centre often captures much faster through its hydrogen-like states.", "direct_multiphonon_cross_section_at_300_K_cm²": {"HSE06": "under 1e-24", "DD-r²SCAN": "under 1e-24", "HISS": "under 1e-24", "r²SCAN": "under 1e-24"}, "in_HSE06": {"coupling_eV_per_u½Å": 0.037, "coupling_taken_at": "B_Al–Hf_Al(0)", "Sommerfeld_factor_at_300_K": 16.0}}, "agreement_between_methods": {"the_level_lies": {"in the gap's upper half": "HSE06, DD-r²SCAN, HISS and r²SCAN"}, "the_lower_barrier_on_the_curves_is": {"the electron's": "HSE06, DD-r²SCAN, HISS and r²SCAN"}, "the_electron's_capture_is": {"not inverted": "HSE06, DD-r²SCAN, HISS and r²SCAN"}, "the_hole's_capture_is": {"inverted": "HSE06, DD-r²SCAN, HISS and r²SCAN"}, "range_of_λ_among_the_hybrids_as_percent_of_its_mean": 11}, "atoms_in_HSE06": {"orbital_that_takes_the_carrier": "By Löwdin's projections at x = 0.5 and one k-point, which can make like atoms differ, it has 36% on Hf1 (mostly d), 10% on Al2 (mostly p), 7% on N9 (mostly p) and 6% on Al1 (mostly p), and 6% on the half of the atoms that is furthest from the defect.", "bonds_and_near_distances_that_change_most_Å_from_0_to_-1": ["N8–Hf1 2.820 → 2.928", "Al2–N11 1.869 → 1.976", "Al4–N9 1.891 → 1.802", "Al3–N12 1.877 → 1.955", "Al2–N10 1.906 → 1.976", "N5–Hf1 2.066 → 2.133"], "columns": "atom | place at x = 0, in Å from the defect's middle | move to x = 1, in Å | moments at x = 0 and 1, in μB | Bader charges likewise", "nearest_atoms": ["B1 | 0.77 -1.37 0.11 | -0.04 -0.06 -0.02 | 0.02 0.00 | 2.18 2.18", "Hf1 | -0.77 1.37 -0.11 | 0.05 0.04 0.09 | 0.41 0.00 | 2.04 1.51", "N1 | 0.85 0.09 -0.45 | -0.07 -0.11 0.01 | 0.06 0.00 | -2.32 -2.33", "N2 | 2.11 -2.16 -0.43 | -0.01 -0.04 -0.01 | 0.00 0.00 | -2.40 -2.40", "N3 | 0.72 -1.33 1.77 | -0.01 -0.03 0.01 | 0.00 0.00 | -2.40 -2.39", "N4 | -0.67 -2.11 -0.45 | -0.03 -0.06 0.00 | 0.00 0.00 | -2.38 -2.39", "N5 | -2.54 0.42 -0.60 | 0.01 0.00 0.00 | 0.02 0.00 | -2.31 -2.34", "N6 | -0.90 3.39 -0.54 | -0.07 0.01 -0.03 | 0.04 0.00 | -2.34 -2.37", "N7 | -0.82 1.40 2.00 | -0.02 -0.01 0.04 | 0.01 0.00 | -2.32 -2.31", "N8 | -0.87 1.37 -2.93 | 0.01 0.00 -0.02 | 0.03 0.00 | -2.51 -2.50", "Al1 | 0.75 0.46 -2.37 | -0.01 0.01 0.04 | 0.08 0.00 | 2.45 2.44", "Al2 | 2.27 1.33 0.05 | -0.18 0.12 -0.07 | 0.04 0.00 | 2.47 2.36", "Al3 | 0.72 4.13 0.06 | 0.03 -0.15 -0.05 | 0.02 0.00 | 2.48 2.46", "N9 | 2.26 3.17 -0.50 | 0.16 0.14 -0.05 | 0.04 0.00 | -2.50 -2.53", "N10 | 2.27 1.39 1.95 | -0.01 0.01 -0.01 | 0.00 0.00 | -2.48 -2.49", "N11 | 3.83 0.49 -0.53 | -0.07 0.04 0.00 | 0.00 0.00 | -2.48 -2.48", "N12 | 0.72 5.91 -0.52 | 0.00 -0.05 0.01 | 0.00 0.00 | -2.48 -2.48", "Al4 | 3.81 4.08 0.07 | 0.07 0.06 0.00 | 0.01 0.00 | 2.48 2.48"]}, "curves_in_HSE06": {"columns": "x | Q in u½Å | the cell's energy in eV above its own minimum, of B_Al–Hf_Al(0) | of B_Al–Hf_Al(-1). Brackets mark a point that the curve leaves out, as one charge's electrons are changing their state there or before it, and a dash one that wasn't obtained.", "points": ["-1.48 | -3.78 | 2.570 | –", "-1.10 | -2.83 | 1.406 | (2.458)", "-0.75 | -1.93 | 0.621 | 1.656", "-0.44 | -1.12 | 0.193 | 1.143", "0.00 | 0.00 | 0.000 | 0.702", "0.25 | 0.64 | 0.047 | 0.472", "0.50 | 1.28 | 0.184 | 0.241", "0.75 | 1.92 | 0.435 | 0.067", "1.00 | 2.56 | 0.836 | 0.000", "1.37 | 3.51 | 1.755 | 0.178", "1.67 | 4.28 | 2.813 | 0.622", "1.98 | 5.08 | 4.226 | 1.416", "2.30 | 5.90 | 6.000 | 2.615"]}, "host_crystal": {"primitive_cell_Å": ["3.1071 0.0000 0.0000", "-1.5536 2.6908 0.0000", "0.0000 0.0000 4.9789"], "supercell_matrix": [[-4, 0, 0], [1, -2, 2], [2, 5, 0]], "nearest_image_Å": 12.4, "means_over_directions_in_r²SCAN": {"optical_permittivity": 4.24, "static_permittivity": 8.23, "mean_longitudinal_optical_phonon_meV": 113}, "masses_of_one_band_and_valley_in_HSE06": {"electron": {"density_of_states": 0.3, "harmonic_mean": 0.3}, "hole": {"density_of_states": 1.6, "harmonic_mean": 0.64}}}, "notes_on_the_results": {"notes_with_values_in_HSE06_unless_they_name_another_method": ["This B_Al–Hf_Al(-1) lies 0.22 eV above the lowest that was found at that charge, and so is metastable. The level between the two charges' lowest states is at 5.04 eV from the valence band's edge.", "At its own structure B_Al–Hf_Al(-1) has a lower electronic state than the one whose values are given: by 0.04 eV in HSE06 (net spin 0 μB), 0.12 eV in DD-r²SCAN (net spin 0 μB), 0.06 eV in HISS (net spin 0 μB) and 0.11 eV in r²SCAN (net spin 0 μB).", "At the other charge's structure B_Al–Hf_Al(-1) has a lower electronic state than the one whose values are given: by 0.15 eV in HSE06 (net spin 2 μB), 0.27 eV in DD-r²SCAN (net spin 2 μB), 0.25 eV in HISS (net spin 2 μB) and 0.15 eV in r²SCAN (net spin 2 μB)."]}, "run_times": ["HSE06 relaxation and search for lower electronic states in our DFT code, 4 runs (160 atoms): 20 to 164 s each on one H100.", "HSE06 in our DFT code: both charges' relaxations, the points of both curves, and the searches for lower electronic states (160 atoms): 310 s on one H100.", "HSE06 relaxation of the perfect supercell, and band edges in the primitive cell, in our DFT code (160 atoms): 16 s on one H200.", "HSE06 electron–phonon couplings with the band edges in our DFT code (160 atoms): 85 s on one H100.", "DD-r²SCAN in our DFT code: both charges' relaxations, the points of both curves, and the searches for lower electronic states (160 atoms): 351 s on one H100.", "DD-r²SCAN relaxation of the perfect supercell, and band edges in the primitive cell, in our DFT code (160 atoms): 17 s on one H200.", "HISS in our DFT code: both charges' relaxations, the points of both curves, and the searches for lower electronic states (160 atoms): 357 s on one H100.", "HISS relaxation of the perfect supercell, and band edges in the primitive cell, in our DFT code (160 atoms): 34 s on one H200.", "r²SCAN in our DFT code: both charges' relaxations, the points of both curves, and the searches for lower electronic states (160 atoms): 1,104 s on 32 vCPUs (Intel Xeon 6975P-C).", "r²SCAN relaxation of the perfect supercell, and band edges in the primitive cell, in our DFT code (160 atoms): 12 s on one H200."]}